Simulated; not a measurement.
{"material": "GaN with Zn on 18.8% of the cation sites and compensating vacancies on 6.25% of the N sites, stress-free", "wanted": "its permittivity, stiffness and piezoelectric constants", "series": ["Wurtzites with 9 Zn on cation sites and 3 anion vacancies, in a cell of 48 formula units, stress-free: the host changes", "GaN with 9 X on cation sites and 3 anion vacancies, in a cell of 48 formula units, stress-free: the element X changes", "GaN with 3n Zn on cation sites and n anion vacancies, in a cell of 48 formula units, stress-free: the number n changes"], "method": "Plane-wave PAW DFT in our DFT code, at 0 K, in a neutral periodic cell of 48 formula units, Ga39Zn9N45, with a smooth cutoff centred at 570 eV (510 in HSE06). Structures were searched with the learned potential PET-MAD, and relaxed on the forces of r²SCAN+rVV10. The cations are in one fixed quasi-random arrangement. Vacancies and guest anions are on the lowest sites that a search of the stress-free phase found. The cell's a and c are relaxed, and it keeps its hexagonal shape. Values in r²SCAN, PBEsol, LDA and HSE06 are each relaxed again in that functional, on its own lattice. Gaps are between the last filled and the first empty level on four k-points that include Γ, after a search for lower electronic states. Optical permittivities and Born charges are by perturbation theory, on k-points that our DFT code refines. The ions' harmonic response, the stiffness and the Berry phases are by finite differences on a shifted 2×2×2 k-mesh, and in HSE06 on those four points.", "definitions": "Permittivities are relative and at fixed strain, stiffnesses are at fixed field, and piezoelectric constants are the proper ones. All are those of one domain, with no part from moving walls, hopping defects or a change of phase. Axis 3 is c, from a cation to the anion that it bonds along c, and the tensors are averaged about it. d33f = e33/C33 and e31f = e31 − e33·C13/C33 are a clamped film's, kt² = e33²/(e33² + ε₀·ε33·C33), and the sound speed is the longitudinal one at open circuit. The effective polar frequency is that at which one vibration with all the Born charges' strength would give the ions' part of the permittivity. The shifts are means along axis 3, for a field or a strain along it, and linearity is tested only there. Coordinations are Hoppe's effective ones.", "known_errors": ["Mean errors of r²SCAN+rVV10 against measurements at room temperature, with marks that were set beforehand: undoped wurtzites' stiffness, 5% on 15 values (mark 10%); undoped wurtzites' piezoelectric constants, 17% on 6 values (mark 20%); undoped wurtzites' static permittivity, 8% on 5 values (mark 15%); d33 in wurtzite alloys other than AlScN, 57% on 4 values (mark 30%), which misses; their gain in d33, 37% on 6 changes with doping (mark 50%); wurtzites' optical permittivity, 12% on 11 values (mark 10%) and 37% on 5 changes with doping (mark 50%), which misses.", "For GaN alone, the sizes were off by these amounts: static permittivity +0 to +1% (2 values); stiffness −2 to +5% (5 values); optical permittivity +1% (1 value).", "Most alloys' measured values are films' or resonators', and laboratories differ by up to about half, so that error may not all be the method's. Strained films, GaN's piezoelectric constants and hosts other than AlN, GaN and ZnO weren't checked against measurements.", "Against denser k-meshes, in three alloys, the semilocal permittivities, stiffnesses and e33 moved by 0.2% at most, and the shears' e by under 2%.", "In 8 polar cells VASP, along our DFT code's patterns of shifts, differed on average by 12.6% in the ions' part of ε33, 1.2% in e33 and 0.3% in C33.", "In 12 nitride alloys, the standard deviation between two or three quasi-random arrangements was 0 to 8% in e33, 1 to 12% in d33f and 0 to 5% in ε33."], "doubts": ["Some of these results are doubtful; see the notes after them."], "phases": {"wurtzite": {"static_permittivity_33": {"r²SCAN+rVV10": 10.95, "r²SCAN": 10.96, "PBEsol": 11.72, "LDA": 11.23, "HSE06": 10.38}, "static_permittivity_11": {"r²SCAN+rVV10": 9.75, "r²SCAN": 9.72, "PBEsol": 10.48, "LDA": 10.07, "HSE06": 9.06}, "optical_permittivity_33": {"r²SCAN+rVV10": 6.11, "r²SCAN": 6.01, "PBEsol": 6.74, "LDA": 6.52, "HSE06": 5.36}, "optical_permittivity_11": {"r²SCAN+rVV10": 5.92, "r²SCAN": 5.82, "PBEsol": 6.55, "LDA": 6.33, "HSE06": 5.19}, "e33_C_per_m2": {"r²SCAN+rVV10": 0.85, "r²SCAN": 0.79, "PBEsol": 0.8, "LDA": 0.85, "HSE06": 0.82}, "e31_C_per_m2": {"r²SCAN+rVV10": -0.46, "r²SCAN": -0.43, "PBEsol": -0.45, "LDA": -0.48, "HSE06": -0.42}, "e15_C_per_m2": {"r²SCAN+rVV10": -0.3, "r²SCAN": -0.27, "PBEsol": -0.28, "LDA": -0.3, "HSE06": -0.27}, "d33_pm_per_V": {"r²SCAN+rVV10": 3.8, "r²SCAN": 3.6, "PBEsol": 3.8, "LDA": 3.8, "HSE06": 3.7}, "d31_pm_per_V": {"r²SCAN+rVV10": -2.0, "r²SCAN": -1.9, "PBEsol": -2.0, "LDA": -2.0, "HSE06": -1.9}, "d15_pm_per_V": {"r²SCAN+rVV10": -4.0, "r²SCAN": -3.6, "PBEsol": -4.0, "LDA": -4.2, "HSE06": -3.5}, "d33f_pm_per_V": {"r²SCAN+rVV10": 2.69, "r²SCAN": 2.53, "PBEsol": 2.68, "LDA": 2.64, "HSE06": 2.63}, "e31f_C_per_m2": {"r²SCAN+rVV10": -0.7, "r²SCAN": -0.65, "PBEsol": -0.68, "LDA": -0.73, "HSE06": -0.66}, "thickness_coupling_kt2_percent": {"r²SCAN+rVV10": 2.3, "r²SCAN": 2.0, "PBEsol": 2.0, "LDA": 2.2, "HSE06": 2.3}, "C33_GPa": {"r²SCAN+rVV10": 315, "r²SCAN": 312, "PBEsol": 299, "LDA": 321, "HSE06": 314}, "C11_GPa": {"r²SCAN+rVV10": 290, "r²SCAN": 288, "PBEsol": 274, "LDA": 292, "HSE06": 294}, "C12_GPa": {"r²SCAN+rVV10": 117, "r²SCAN": 113, "PBEsol": 109, "LDA": 118, "HSE06": 114}, "C13_GPa": {"r²SCAN+rVV10": 91, "r²SCAN": 88, "PBEsol": 86, "LDA": 93, "HSE06": 90}, "C44_GPa": {"r²SCAN+rVV10": 73, "r²SCAN": 74, "PBEsol": 69, "LDA": 73, "HSE06": 77}, "sound_speed_along_c_km_per_s": {"r²SCAN+rVV10": 7.42, "r²SCAN": 7.4, "PBEsol": 7.24, "LDA": 7.4, "HSE06": 7.44}, "gap_eV": {"r²SCAN+rVV10": 0.73, "r²SCAN": 0.82, "PBEsol": 0.55, "LDA": 0.58, "HSE06": 1.72}, "lattice_constants_A": {"r²SCAN+rVV10": [3.209, 5.216], "r²SCAN": [3.218, 5.228], "PBEsol": [3.214, 5.227], "LDA": [3.183, 5.18], "HSE06": [3.222, 5.225]}, "what_explains_them_in_r²SCAN+rVV10": {"c_over_a": 1.625, "mean_u": 0.3788, "least_and_most_buckling_of_a_column_A": [0.37, 0.72], "volume_per_cation_site_A3": 23.26, "density_g_per_cm3": 5.856, "by_element": {"Ga": {"coordination": 3.9, "bond_A": 1.937, "bader_charge_e": 1.65, "born_charge_11_33_e": [2.6, 2.68], "shift_against_N_pm_per_MV_per_cm": 0.25, "shift_against_N_pm_per_percent_of_strain": 0.79}, "Zn": {"coordination": 3.2, "bond_A": 1.965, "bader_charge_e": 1.05, "born_charge_11_33_e": [1.64, 1.93], "shift_against_N_pm_per_MV_per_cm": 0.26, "shift_against_N_pm_per_percent_of_strain": 1.19}, "N": {"coordination": 4.0, "bond_A": 1.941, "bader_charge_e": -1.64, "born_charge_11_33_e": [-2.58, -2.7]}}, "largest_shear_stress_that_the_held_shape_leaves_GPa": 0.5, "vacancies'_and_guest_anions'_sites": [{"what": "anion vacancy", "bonded_sites": ["Ga", "Zn", "Zn", "Zn"], "nearest_dopant_A": 2.0, "nearest_vacancy_A": 5.6}, {"what": "anion vacancy", "bonded_sites": ["Ga", "Ga", "Zn", "Zn"], "nearest_dopant_A": 2.0, "nearest_vacancy_A": 5.6}, {"what": "anion vacancy", "bonded_sites": ["Ga", "Ga", "Zn", "Zn"], "nearest_dopant_A": 2.0, "nearest_vacancy_A": 5.6}], "effective_polar_frequency_11_33_per_cm": [546, 509], "ions'_part_of_the_permittivity_33": {"linear": 4.84, "between fields of ±1 MV/cm": 4.85}, "with_the_ions_clamped": {"e33_C_per_m2": -0.71, "C33_GPa": 401}, "ions'_part_of_e33_C_per_m2": {"linear": 1.56, "between strains of ±0.5%": 1.56}}}}, "changes": {"from": "GaN, stress-free", "the wurtzite phase's static permittivity along c": {"r²SCAN+rVV10": 0.41, "r²SCAN": 0.33, "PBEsol": 0.53, "LDA": 0.53, "HSE06": 0.1, "methods_agree_on_the_sign": "yes"}, "the wurtzite phase's e33, in C/m²": {"r²SCAN+rVV10": 0.06, "r²SCAN": 0.06, "PBEsol": 0.05, "LDA": 0.04, "HSE06": 0.05, "methods_agree_on_the_sign": "yes"}, "the wurtzite phase's d33 with its plane clamped, in pm/V": {"r²SCAN+rVV10": 0.73, "r²SCAN": 0.71, "PBEsol": 0.72, "LDA": 0.66, "HSE06": 0.71, "methods_agree_on_the_sign": "yes"}, "the wurtzite phase's thickness coupling kt², in %": {"r²SCAN+rVV10": 0.7, "r²SCAN": 0.6, "PBEsol": 0.5, "LDA": 0.5, "HSE06": 0.7, "methods_agree_on_the_sign": "yes"}, "the wurtzite phase's C33, in GPa": {"r²SCAN+rVV10": -89, "r²SCAN": -87, "PBEsol": -83, "LDA": -88, "HSE06": -87, "methods_agree_on_the_sign": "yes"}}, "r²SCAN+rVV10_structure_of_the_wurtzite_phase": {"cell_A": [[9.628, 0.0, 0.0], [0.0, 11.117, 0.0], [0.0, 0.0, 10.433]], "fractional_positions": {"Ga": "0.9998 0.9972 0.9993; 0.1658 0.2484 0.0025; 0.9986 0.1640 0.2492; 0.1627 0.4158 0.2503; 0.0019 0.9992 0.4985; 0.1661 0.2500 0.4966; 0.9973 0.1630 0.7500; 0.1366 0.4004 0.7607; 0.9994 0.5045 0.0033; 0.1648 0.7506 0.0056; 0.0023 0.6688 0.2515; 0.1658 0.9141 0.2529; 0.0009 0.5019 0.4983; 0.1666 0.7524 0.5012; 0.0023 0.6700 0.7523; 0.1640 0.9172 0.7507; 0.5001 0.2478 0.0014; 0.3295 0.1626 0.2533; 0.4705 0.3970 0.2623; 0.5000 0.2462 0.5001; 0.3337 0.1660 0.7524; 0.3311 0.4968 0.0029; 0.4990 0.7169 0.0183; 0.4988 0.9194 0.2538; 0.5003 0.7483 0.4983; 0.5004 0.9236 0.7021; 0.8334 0.2497 0.9998; 0.6688 0.1652 0.2523; 0.6724 0.0000 0.4921; 0.8340 0.2494 0.5001; 0.6669 0.1662 0.7495; 0.8350 0.4166 0.7422; 0.6695 0.4985 0.9563; 0.8373 0.7523 0.0025; 0.8366 0.9169 0.2503; 0.6684 0.5007 0.4996; 0.8367 0.7495 0.5011; 0.6696 0.6731 0.7447; 0.8354 0.9166 0.7497", "Zn": "0.3045 0.0137 0.0111; 0.3290 0.0016 0.4948; 0.5239 0.4000 0.7550; 0.3296 0.6696 0.2569; 0.3310 0.5034 0.4719; 0.3328 0.6992 0.7605; 0.6943 0.0150 0.0131; 0.8617 0.4023 0.2635; 0.6705 0.6983 0.2653", "N": "0.0006 0.0007 0.1864; 0.1646 0.2491 0.1883; 0.9989 0.1660 0.4376; 0.1596 0.4141 0.4377; 0.9995 0.0014 0.6870; 0.1664 0.2491 0.6871; 0.0000 0.1663 0.9374; 0.1647 0.4164 0.9386; 0.0038 0.5041 0.1863; 0.1619 0.7528 0.1882; 0.0005 0.6660 0.4393; 0.1599 0.9146 0.4372; 0.0032 0.5025 0.6884; 0.1599 0.7534 0.6874; 0.9999 0.6659 0.9382; 0.1620 0.9120 0.9361; 0.3328 0.9994 0.1953; 0.5014 0.2454 0.1883; 0.3326 0.1747 0.4366; 0.5071 0.4133 0.4388; 0.3303 0.0012 0.6977; 0.4978 0.2429 0.6849; 0.3334 0.1745 0.9376; 0.4997 0.4174 0.9460; 0.3334 0.4936 0.1887; 0.4998 0.7559 0.1883; 0.3332 0.6726 0.4504; 0.5072 0.9148 0.4426; 0.5075 0.7554 0.6900; 0.3318 0.6629 0.9444; 0.6670 0.9994 0.1968; 0.8314 0.2457 0.1848; 0.6689 0.1672 0.4390; 0.8337 0.4166 0.4479; 0.6725 0.0028 0.6852; 0.8341 0.2502 0.6888; 0.6654 0.1733 0.9345; 0.8382 0.4163 0.9354; 0.8407 0.7520 0.1861; 0.6690 0.6654 0.4475; 0.8367 0.9150 0.4382; 0.6706 0.5054 0.6912; 0.8368 0.7514 0.6892; 0.6687 0.6680 0.9383; 0.8353 0.9135 0.9346"}}, "notes_on_the_results": {"doubts": ["In PBEsol and LDA the wurtzite phase's gap is under 0.6 eV, where a functional's error in the gap can weigh heavily on the responses."]}, "run_times": ["one phase's search with PET-MAD, and its r²SCAN+rVV10 relaxations in our DFT code, 2 runs (93 atoms): 731 to 1,158 s each on 8 vCPUs (AMD EPYC).", "r²SCAN+rVV10 relaxations and responses to fields and strains, for 1 phase, in our DFT code (93 atoms): 5,656 s on 16 vCPUs (Intel Xeon).", "the phases relaxed again in r²SCAN, in our DFT code, with steps from PET-MAD (93 atoms): 44 s on 8 vCPUs (AMD EPYC).", "r²SCAN relaxations and responses to fields and strains, for 1 phase, in our DFT code (93 atoms): 4,451 s on 16 vCPUs (Intel Xeon).", "the phases relaxed again in PBEsol, in our DFT code, with steps from PET-MAD (93 atoms): 41 s on 8 vCPUs (Intel Xeon).", "PBEsol relaxations and responses to fields and strains, for 1 phase, in our DFT code (93 atoms): 2,392 s on 16 vCPUs (AMD EPYC).", "the phases relaxed again in LDA, in our DFT code, with steps from PET-MAD (93 atoms): 42 s on 8 vCPUs (AMD EPYC).", "LDA relaxations and responses to fields and strains, for 1 phase, in our DFT code (93 atoms): 1,908 s on 16 vCPUs (Intel Xeon).", "HSE06 relaxations and responses to fields and strains, for 1 phase, in our DFT code (93 atoms): 17,554 s on 16 vCPUs (Intel Xeon)."]}